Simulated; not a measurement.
{"material": "amorphous Nb₂O₅", "defect": "H in place of O", "method": "These results are calculated by density functional theory, in the hybrid HSE06 unless a key names another functional. The film is modelled by 6 periodic cells, with no surface, which were chosen from 8 for a low energy and a wide gap. First the learned potential PET-MAD-S 1.6 quenched them from the melt at about 60 K/ps, with springs to keep hot anions from pairing. r²SCAN then aged each by keeping whichever of over 100 local disturbances lowered it, and r²SCAN+rVV10 relaxed it to zero stress. Plain r²SCAN then relaxed its atoms once more. Each site is a random O atom of a cell. The film only relaxes about the defect, and isn't melted or annealed with it, so an impurity that was there during growth may be bonded otherwise. Our plane-wave PAW DFT code relaxed each charge at fixed volume and spin, first in r²SCAN (500 eV) from distorted starts and from the neighbouring charges' structures, and then in HSE06 (450 eV) from the best of those, at Γ. Spin–orbit coupling and zero-point motion are left out. Charged cells have Kumagai and Oba's correction, and vertical levels that of Gake et al., both in our own code, with the film's dielectric constants from perturbation theory in r²SCAN, at Γ in one to three of its cells.", "known_error": "In our tests, mostly on vacancies, H and main-group guests in oxides and nitrides, a site's thermodynamic level in HSE06 moved by 0.05 eV in VASP at the same structures (root mean square), by 0.2 in a cell four times as large, and by 0.2 with 60% more starts, which moved a mean of six sites by 0.1. Most hardly moved, and a few by 1 eV or more. Those starts moved HSE06's vertical levels by 0.4 eV, and formation energies in both HSE06 and r²SCAN by 0.2, apart from two sites in Si₃N₄. Where we compared them, HSE06's gaps of such cells lay from about 1.5 eV under measured ones (SiO₂ and AlN) to about 1 over (Nb₂O₅), so whether a level near an edge is in a real film's gap isn't settled.", "check_against_measurements": "In HSE06, eleven vertical levels in amorphous oxides were 0.9 eV from measured absorption, photoemission and detrapping energies (root mean square), which misses our bar of 0.6, though an absorption also has the attraction that these leave out. The error in a change was 1.2 eV, against 2.1 for predicting none. HSE06's thermodynamic levels in two silicate glasses failed against redox potentials in melts: under 80% of pairs were in order, and changes were worse than predicting none. A melt compensates each charge and these cells don't, and the errors follow the defect's charge, by about 1 eV for each unit.", "warnings": ["Some of these results are doubtful; see the notes after them."], "definitions": "A level is the Fermi level at which two relaxed charges are equal in energy, whatever barrier lies between them. A vertical level keeps the atoms of its first charge, and has no attraction between electron and hole. Each method's edges are its own highest filled and lowest empty levels of the same cell with nothing added. They can be tail states, and they and the film's own traps can lie on the miscoordinated atoms that a fast quench leaves. U is the level at which a charge gains an electron less that at which it loses one. It is given only at sites where every carrier is on or beside the defect, so its mean needn't be the difference of the mean levels. A carrier counts as spread if under about half of it lies in a sphere of 15 atoms' volume. So small a cell can't hold a shallow, hydrogen-like state. A state with no unpaired electron is spin-restricted. Each method has its own state of each charge, which is the lowest that it found, except that one with a spread carrier has to be 0.7 eV lower to count, and one with a carrier trapped elsewhere 0.5 eV. Charges that weren't tried can be lower, as the film itself can trap further carriers. A bond is any contact within 0.45 Å of the covalent radii's sum that no third atom bridges at over 80°. Formation energies have the Fermi level at the method's own valence edge, and exchange atoms with H₂ molecules and O₂ molecules. They leave out what the glass itself gained, where undoing the defect shows a gain. An atom's spin or share is that in its Voronoi cell.", "charges_tried": ["+1", "0", "−1"], "site": "2 of 6", "place_angstrom": [7.28, 0.09, 0.97], "bonds_of_the_O_that_was_there_in_r2scan": "Nb at 1.78, Nb at 2.15 Å", "the_host_cells_atoms_by_number_of_bonds_in_r2scan": {"Nb": {"4": 1, "5": 5, "6": 20, "7": 4}, "O": {"2": 50, "3": 23, "4": 2}}, "structure_before_relaxing_made_from_the_r2scan_host": {"lattice_angstrom": [[11.391, -0.51, 0.042], [-0.488, 11.584, 0.526], [0.043, 0.534, 10.915]], "positions_angstrom": {"Nb1": [5.26, 10.96, 2.83], "Nb2": [8.76, 9.0, 11.28], "Nb3": [1.95, 8.01, 8.81], "Nb4": [6.69, 5.4, 1.23], "Nb5": [4.83, 7.76, 6.17], "Nb6": [0.37, 0.76, 4.22], "Nb7": [-0.12, 10.13, 8.88], "Nb8": [10.24, 8.6, 3.94], "Nb9": [6.65, 6.08, 8.39], "Nb10": [3.52, 9.68, 0.13], "Nb11": [10.43, 5.07, 1.25], "Nb12": [1.67, 3.04, 1.54], "Nb13": [6.79, 10.19, 5.58], "Nb14": [8.67, 8.37, 7.57], "Nb15": [6.38, 10.34, 8.86], "Nb16": [2.92, 10.44, 4.98], "Nb17": [6.58, 2.56, 7.84], "Nb18": [9.64, 4.57, 8.52], "Nb19": [7.45, 6.84, 4.54], "Nb20": [3.63, 2.32, 9.85], "Nb21": [2.87, 5.06, 4.37], "Nb22": [8.82, 2.01, 4.93], "Nb23": [0.56, 8.46, 0.79], "Nb24": [5.5, 2.83, 3.35], "Nb25": [8.36, 11.47, 2.32], "Nb26": [11.1, 1.34, 9.71], "Nb27": [10.67, 5.27, 5.07], "Nb28": [3.59, 5.12, 7.64], "Nb29": [3.33, 1.75, 6.16], "Nb30": [3.07, 6.44, 1.17], "O31": [2.12, 3.67, 3.23], "O32": [10.57, 5.36, 3.07], "O33": [6.5, 6.59, 6.31], "O34": [5.41, 2.52, 9.53], "O35": [3.23, 4.17, 9.18], "O36": [8.13, 2.49, 6.68], "O37": [4.93, 9.71, 1.4], "O38": [3.04, 1.72, 8.12], "O39": [1.25, 2.47, 10.36], "O40": [4.11, 1.92, 4.41], "O41": [6.8, 0.62, 8.24], "O42": [-0.38, 12.03, 8.93], "O43": [7.72, 4.2, 8.6], "O44": [3.11, 11.46, 6.59], "O45": [9.39, 8.85, 9.34], "O46": [6.4, 5.88, 10.19], "O47": [10.06, 7.05, 0.84], "O48": [3.05, 3.86, 6.32], "O49": [1.02, 10.76, 4.89], "O50": [2.6, 4.69, 0.88], "O51": [3.16, 7.76, 10.23], "O52": [10.87, 7.31, 5.12], "O53": [7.07, 10.4, 3.59], "O54": [5.46, 1.19, 2.3], "O55": [9.95, 3.49, 4.77], "O56": [3.2, 8.7, 5.53], "O57": [7.1, 2.83, 4.18], "O58": [0.13, 9.07, 2.55], "O59": [0.27, 8.11, 9.55], "O60": [9.91, 10.48, 4.14], "O61": [1.52, 9.55, 7.83], "O62": [5.31, 2.24, 6.65], "O63": [1.63, 9.46, -0.65], "O64": [8.53, 4.79, 1.21], "O65": [10.33, 0.9, 5.34], "O66": [8.23, 8.64, 5.63], "O67": [2.51, 8.48, 1.42], "O68": [8.92, 9.64, 1.8], "O69": [7.43, 10.2, 10.33], "O70": [8.78, 7.67, 3.35], "O71": [0.76, 1.55, 2.6], "O72": [0.87, 6.56, 0.96], "O73": [1.09, 5.4, 5.1], "O74": [6.99, 8.11, 8.61], "O75": [4.61, 4.4, 3.96], "O76": [5.0, 10.75, 4.81], "O77": [10.25, 2.72, 8.81], "O78": [8.63, 6.44, 7.97], "O79": [8.7, 5.75, 5.27], "O80": [7.81, 10.2, 7.48], "O81": [2.1, 6.42, 7.87], "O82": [5.89, 3.76, 1.67], "O83": [7.66, 0.34, 5.22], "O84": [1.57, 1.62, 5.44], "O85": [11.38, 3.4, 1.16], "O86": [4.6, 9.93, 9.5], "O87": [5.85, 8.23, 4.63], "O88": [6.75, 5.88, 3.15], "O89": [10.29, 5.29, 10.01], "O90": [3.28, 10.69, 3.16], "O91": [3.26, 12.01, 11.03], "O92": [10.66, 4.99, 7.04], "O93": [3.22, 2.21, 0.83], "O94": [5.49, 4.56, 7.73], "O95": [4.72, 6.9, 8.0], "O96": [9.01, 1.27, 3.03], "O97": [2.77, 6.39, 3.11], "O98": [7.49, 7.8, 11.74], "O99": [4.89, 6.36, 1.27], "O100": [3.78, 6.2, 5.74], "O101": [10.0, 0.47, 0.26], "O102": [10.79, 9.83, 10.94], "O103": [10.41, 9.2, 7.25], "O104": [5.49, 9.49, 6.96], "H105": [7.28, 0.09, 0.97]}}, "gap_in_hse06_ev": 4.24, "gap_in_r2scan_ev": 3.14, "levels": [{"charges": "+1/0", "above_valence_edge_in_hse06_ev": 3.74, "below_conduction_edge_in_hse06_ev": 0.5, "above_valence_edge_in_r2scan_ev": 3.03, "notes_on_hse06": ["Here the spin changes on the atoms beside the H, and hardly on the H itself."]}, {"charges": "0/−1", "above_valence_edge_in_hse06_ev": 3.63, "below_conduction_edge_in_hse06_ev": 0.61, "above_valence_edge_in_r2scan_ev": 2.83, "notes_on_hse06": ["Here a carrier lies mainly on the film's atoms beyond the defect's first neighbours at charge −1, in a trap that the film has anyway or that the defect made."]}, {"charges": "+1/−1", "above_valence_edge_in_hse06_ev": 3.68, "below_conduction_edge_in_hse06_ev": 0.56, "above_valence_edge_in_r2scan_ev": 2.93, "notes_on_hse06": ["Here a carrier lies mainly on the film's atoms beyond the defect's first neighbours at charge −1, in a trap that the film has anyway or that the defect made."]}], "vertical_levels": [{"from_charge": "0", "to_charge": "+1", "above_valence_edge_in_hse06_ev": 2.62, "below_conduction_edge_in_hse06_ev": 1.62}], "states_in_hse06": [{"charge": "+1", "unpaired_electrons": 0, "lowest_of_the_charges_tried_at_fermi_levels": "below 3.68 eV", "formation_energy_in_hse06_ev": 0.06, "formation_energy_in_r2scan_ev": 0.99, "correction_included_in_hse06_ev": -0.01, "bonds_of_the_added_H": "Nb at 1.85, Nb at 2.13 Å", "unpaired_electrons_tried_in_either_method": [0], "starts": {"HSE06": 1, "r²SCAN": 8}, "largest_force_ev_per_angstrom": 0.032, "relaxed_positions_of_atoms_that_moved_over_0.15_angstrom": {"Nb8": [10.55, 8.65, 4.06], "Nb25": [8.55, 11.41, 2.52], "O37": [4.92, 9.95, 1.35], "O49": [0.89, 10.65, 4.84], "O52": [11.05, 7.25, 5.15], "O54": [5.64, 1.21, 2.24], "O60": [9.89, 10.54, 3.95], "O68": [8.78, 9.63, 1.72], "O70": [9.01, 7.84, 3.53], "O88": [6.88, 6.01, 3.13], "O91": [3.1, 12.04, 10.93], "O101": [9.86, 0.48, 0.34], "H105": [7.4, 0.0, 1.14]}}, {"charge": "0", "unpaired_electrons": 1, "carriers": "on or beside the defect", "formation_energy_in_hse06_ev": 3.8, "formation_energy_in_r2scan_ev": 4.02, "bonds_of_the_added_H": "Nb at 1.80, Nb at 2.17 Å", "atoms_with_most_spin": [{"atom": "Nb25", "spin": 0.69, "from_the_added_atom_angstrom": 1.8, "bonds": "H at 1.80, O at 1.83, O at 1.97, O at 2.08, O at 2.09 Å"}], "unpaired_electrons_tried_in_either_method": [1], "starts": {"HSE06": 1, "r²SCAN": 9}, "largest_force_ev_per_angstrom": 0.027, "relaxed_positions_of_atoms_that_moved_over_0.15_angstrom": {"O37": [4.91, 9.89, 1.35], "O91": [3.13, 12.03, 10.94], "O101": [9.9, 0.48, 0.12]}}, {"charge": "−1", "unpaired_electrons": 0, "carriers": "some trapped elsewhere in the film", "lowest_of_the_charges_tried_at_fermi_levels": "above 3.68 eV", "formation_energy_in_hse06_ev": 7.43, "formation_energy_in_r2scan_ev": 6.85, "correction_included_in_hse06_ev": 0.11, "bonds_of_the_added_H": "Nb at 1.81, Nb at 2.27 Å", "trapped_pairs": [{"what": "a pair of electrons", "mainly_on": [{"atom": "Nb13", "share": 0.19, "from_the_added_atom_angstrom": 4.3, "bonds": "O at 1.91, O at 2.03, O at 2.06, O at 2.10, O at 2.12, O at 2.15, O at 2.15 Å"}, {"atom": "Nb14", "share": 0.19, "from_the_added_atom_angstrom": 6.6, "bonds": "O at 2.00, O at 2.00, O at 2.04, O at 2.04, O at 2.08, O at 2.10, O at 2.30 Å"}, {"atom": "Nb5", "share": 0.19, "from_the_added_atom_angstrom": 6.5, "bonds": "O at 1.97, O at 2.00, O at 2.02, O at 2.04, O at 2.10, O at 2.24, O at 2.26 Å"}]}], "other_minima": [{"uncorrected_energy_over_this_in_hse06_ev": 0.32, "unpaired_electrons": 2}], "unpaired_electrons_tried_in_either_method": [0, 2], "starts": {"HSE06": 4, "r²SCAN": 15}, "largest_force_ev_per_angstrom": 0.016, "relaxed_positions_of_atoms_that_moved_over_0.15_angstrom": {"Nb5": [5.23, 7.94, 6.68], "Nb7": [-0.41, 9.97, 8.71], "Nb9": [6.62, 5.88, 8.54], "Nb12": [1.72, 3.2, 1.73], "Nb14": [8.29, 8.22, 7.41], "Nb16": [3.01, 10.33, 5.18], "Nb20": [3.47, 2.29, 9.8], "Nb21": [3.07, 5.3, 4.51], "Nb25": [8.54, 11.4, 2.43], "Nb26": [10.92, 1.19, 9.58], "O31": [2.24, 3.79, 3.34], "O33": [6.83, 6.7, 6.49], "O34": [5.26, 2.45, 9.49], "O37": [4.9, 9.91, 1.37], "O39": [1.16, 2.15, 9.98], "O41": [6.89, 0.7, 8.34], "O42": [-0.75, 11.87, 8.79], "O43": [7.71, 4.07, 8.72], "O45": [9.16, 8.67, 9.27], "O46": [6.39, 5.74, 10.3], "O55": [10.04, 3.46, 4.9], "O56": [3.44, 8.73, 5.93], "O60": [9.95, 10.52, 3.94], "O61": [1.32, 9.54, 7.8], "O66": [8.39, 8.68, 5.43], "O74": [6.6, 8.08, 8.47], "O78": [8.53, 6.34, 8.26], "O83": [7.86, 0.3, 5.23], "O87": [5.94, 8.27, 4.84], "O89": [10.31, 5.14, 10.1], "O90": [3.33, 10.58, 3.33], "O91": [3.06, 12.02, 11.02], "O93": [3.0, 2.26, 0.72], "O95": [4.74, 6.69, 8.18], "O97": [2.94, 6.49, 3.14], "O100": [4.02, 6.26, 5.83], "O102": [10.67, 9.71, 10.81], "O103": [10.17, 8.97, 7.19], "O104": [5.39, 9.86, 7.1], "H105": [7.43, 0.05, 1.07]}}], "notes_on_the_results": {"warnings": ["A later check found that this learned potential's quench tends to leave Nb₂O₅ too open. We haven't tested how that affects the defects."]}}